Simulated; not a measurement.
{"formula": "TlCoNpS3", "space_group": "Cmcm", "property": "band gap", "method": {"name": "HSE06, without phonons or spin–orbit coupling", "program": "dft", "known_error": "In our tests HSE06 left no gap in two magnets that are measured to have one of about 1 eV or more."}, "notes": ["The calculation keeps the crystal's symmetry, so it could miss a gap that needs orbitals or charges to order, or atoms to pair.", "The remaining notes are on the crystal's structure and ground state.", "A partly filled 5f shell has several states in r²SCAN, and a calculation can end in one that is up to 0.1 eV per atom above the lowest, with another gap and another ranking of the magnetic orders.", "The ground state's moments on neptunium are the spins alone, without the orbital moments that spin–orbit coupling brings. The real moments on neptunium, and their order, may be quite different, or they may vanish.", "r²SCAN puts the filled 5f levels of neptunium too high and the empty ones too low, so the real gap may be much wider than r²SCAN's.", "r²SCAN can choose the wrong magnetic order, or give one to a crystal that really has none.", "r²SCAN puts the magnetic metals Cr, Fe and Co too low in energy beside many of their compounds, so this crystal's energy above the hull may be too high."], "caution": "Some of these results are doubtful; see the notes after them.", "values": {"band_gap_eV": 0.0}, "structure": {"cell": {"a": 3.941, "b": 14.064, "c": 10.386}, "sites": [["Tl", "4c", 0, 0.2646, 0.25], ["Co", "4c", 0, 0.5447, 0.25], ["Np", "4a", 0, 0, 0], ["S", "4c", 0, 0.9458, 0.25], ["S", "8f", 0, 0.3745, 0.5614]], "relaxed_in": "r²SCAN", "starting_structure": "a calculated one from the Alexandria database"}, "ground_state": {"method": "r²SCAN", "program": "dft", "energy_above_hull_meV_per_atom": 19, "band_gap_eV": 0.39, "band_gap_with_spin_orbit_eV": 0.43, "magnetic_order": "antiferromagnetic"}, "notes_on_the_results": {"notes": ["HSE06's gap comes out well under the semilocal one, so its electrons may have settled in another state.", "The valence and conduction bands overlap, by at least 0.27 eV.", "HSE06's state is the lower of two that were found with the d or f orbitals filled differently, by 11 meV per atom."]}, "run_times": {"this_property": ["HSE06 single point with band energies, 3 runs (24 atoms, 12 k-points, bands at 6 k-points, spin-polarised): 19 to 61 min each on 32 vCPUs, summing to 98 min.", "PBEsol+U single point, 3 runs (24 atoms, 6 k-points, spin-polarised): 27 to 70 s each on 4 vCPUs (Intel Xeon), summing to 2.5 min.", "PBEsol+U search for the lowest filling of the orbitals (24 atoms, 6 k-points, spin-polarised, light settings): 13 min on 4 vCPUs (Intel Xeon).", "HSE06 single point with band energies, with its SCF unconverged, 2 runs (24 atoms, 12 k-points, bands at 6 k-points, spin-polarised): 5.0 to 11 min each on 32 vCPUs (Intel Xeon).", "Together these used 62 vCPU-hours."]}}